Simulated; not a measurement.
{"formula": "Sb2Te", "space_group": "P-3m1", "property": "dilute substitutional solute", "of": {"solute": "Mo"}, "method": {"name": "r²SCAN+rVV10 supercell, relaxed in a fixed cell and corrected for its strain", "program": "dft", "known_error": "In pure non-magnetic metals, plain r²SCAN missed 22 measured heats of solution by 0.13 eV on average and up to 0.5, 32 changes of volume by 0.6 Å³ and up to 3.8, with transition metals' the worst, and 18 bindings with a vacancy by 0.07 eV and up to 0.2, and all three heats at saturation were 0.3 to 0.7 eV too high; no compound was checked."}, "notes": ["One atom of Mo took the place of one of Sb or Te in a supercell of 63 atoms that repeats every 11.4 Å, and the atoms were relaxed in the fixed cell. Each of five unlike sites was calculated.", "An element's sites are numbered in the order in which the structure lists them.", "The values leave out spin–orbit coupling."], "caution": "Some of these results are doubtful; see the notes after them.", "structure": {"cell": {"a": 4.31, "c": 17.787}, "sites": [["Sb", "2c", 0, 0, 0.3489], ["Sb", "2d", "1/3", "2/3", 0.11], ["Sb", "2d", "1/3", "2/3", 0.4343], ["Te", "1a", 0, 0, 0], ["Te", "2d", "1/3", "2/3", 0.7948]], "relaxed_in": "r²SCAN+rVV10", "starting_structure": "a calculated one from the Materials Project"}, "values": {"replaces": "Sb", "site": ["Sb", "2d", "1/3", "2/3", 0.11], "heat_of_solution_from_its_element_eV": 0.42, "chemical_potential_of_the_replaced_atom_for_that_heat_from_its_element_eV": 0.0, "heat_of_solution_at_saturation_eV": 0.9, "change_of_volume_Å3_per_solute_atom": -10.4, "solute_moment_μB": 2.1}, "ground_state": {"method": "r²SCAN+rVV10", "program": "dft", "energy_above_hull_meV_per_atom": 6, "magnetic_order": "none"}, "notes_on_the_results": {"notes": ["Its heat of solution on Sb2 is 0.42 eV, counted from bcc Mo (space group Im-3m). That is for the growth of the host that favours the solute most, with a chemical potential, counted from the element at 0 K, of 0.00 eV for Sb, in equilibrium with elemental Sb. The heat would be 1.89 eV on Sb1, 2.21 eV on Sb3, 2.63 eV on Te1 and 2.81 eV on Te2, in the growth that favours each. At saturation the heat on Sb2 is 0.90 eV, with chemical potentials, counted from the elements at 0 K, of −0.48 eV for Mo and 0.00 eV for Sb, in equilibrium with elemental Sb, solid Sb₈Te₉ and solid MoTe₂ from the Materials Project. The higher the heat at saturation, the less dissolves.", "With the Mo on Sb2, relaxing moves the nearest atoms: 6 Te by 0.24 Å inwards on average. The Mo ends 0.16 Å off the site, and as nearest neighbours has 6 Te at 2.82 to 2.86 Å. By the cell's stress and the host's bulk modulus, each atom of Mo would shrink the crystal by 10.4 Å³, or 33% of a mean atom's volume. The solute is set against the supercell relaxed without it, which lies 0.02 eV above the undistorted crystal. The Mo has a moment of 2.12 μB. A real solute's may fluctuate or be screened, which this calculation can't show, and its size and heat depend on it. The cell has a net moment of 3.00 μB, along the solute's.", "On Sb1 the Mo would change the volume by −15.7 Å³, ends 0.57 Å off the site, has a moment of 2.28 μB, and has 3 Sb at 2.86 Å and 3 Te at 2.94 Å. On Sb3 it would change the volume by −18.1 Å³, has a moment of 2.19 μB, and has 6 Sb at 2.80 to 3.02 Å.", "With the Mo on Te1 or Te2, a check fails. It seems to shift the Fermi level of so small a supercell, which can make its energy far too high. That bears only on a much dearer site's figure.", "No site between the atoms was calculated. Each cell was relaxed again after the Mo had been pushed 0.3 Å off its place, so that no symmetry could hold it. That lowered the cell's energy by 0.53 eV for the lone Mo on Te1, and the results above are for that form. A lower form may still have been missed. Zero-point motion and the entropy of vibrations are left out.", "Only the neutral solute was calculated. The host's bands only touch or overlap slightly, so the real crystal may have a gap, and a charged solute may then cost less.", "The remaining notes are on the crystal's structure and ground state.", "The ground state's bands, in r²SCAN+rVV10, touch or overlap only slightly, and that functional can close a real gap."]}, "run_times": {"this_property": ["Choice of a supercell: 4 s on 16 vCPUs (Intel Xeon).", "r²SCAN+rVV10 single point, 3 runs (9 atoms, 168 k-points): 12 to 13 s each on 4 vCPUs (AMD EPYC), summing to 38 s.", "r²SCAN+rVV10 single point, 18 runs (63 atoms): from 41 s (24 k-points) to 4.1 min (24 k-points, spin-polarised) on 16 vCPUs (AMD EPYC), summing to 29 min.", "r²SCAN+rVV10 relaxation in a fixed cell, 20 runs (63 atoms, 9 k-points): from 35 s (5 steps) to 13 min (spin-polarised, 18 steps) on 16 vCPUs (AMD EPYC), summing to 49 min.", "Together these used 21 vCPU-hours.", "Its runs, timed or not, include those on the perfect crystal, but not any shared ones behind its elements' energies and its competing phases."]}}